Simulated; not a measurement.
{"material": "PdSb on GaN(000-1)", "family": "contacts to nitride semiconductors", "design": {"semiconductor": "GaN", "face": "(000-1)", "contact": "PdSb"}, "name": "PdSb on GaN(000-1)", "semiconductor": "GaN", "semiconductor_face": "(000-1)", "contact": "PdSb", "contact_structure": "relaxed from COD 1538673", "contact_space_group": "P6_3/mmc", "spin": "none, so any magnetic order is left out", "terminating_element": null, "segregated_element": null, "method": "Periodic cells of alternating semiconductor and contact, each with two interfaces and its own orientation of the contact, which takes the strain. The learned potential PET-MAD chose each cell's endings and arrangement. Our DFT code then relaxed all but the semiconductor's middle in r²SCAN (PAW, 480 eV). A barrier joins r²SCAN's Fermi level to the bulk's HSE06 band edges through the electrostatic potential in that middle, with spin–orbit coupling in the valence edge. It is the named face's, and the interface energy is the mean of that face's and the opposite one's. The interface energy is against the bulk semiconductor and the strained contact, whose strain energy is the learned potential's, at the chemical potentials given, which are in the middle of any range that is left free, and against the pure element for any added atoms. That with no reservoir has each cell at the potentials that favour it least, of those that the two crystals allow. A relaxation has settled once its forces are under 0.12 eV/Å and the next step promises under 0.03 eV, or once they are under 0.35 eV/Å and two steps have gained under 0.03 eV.", "check_against_measurements": {"summary": "This method failed its comparison with measurements on such contacts. Against published electron barriers of 13 contacts on GaN and AlN, it was 1.16 eV off (root mean square), though studies of n-type and p-type layers differ by more than that among themselves. Within one study, the difference between two contacts was 1.00 eV off, which is worse than the 0.42 eV of predicting none. AlGaN₂, BN, most compounds and interface energies are unchecked. That comparison came before the search was made to favour stoichiometric faces, and a rerun of most of its cases was still worse than predicting none. The calculated gaps of GaN and AlN are 3.15 and 5.61 eV, against a measured 3.43 (Liu et al., MRS Proceedings) and 6.02 (Physical Review B 82, 075208, 2010). So these values are this method's, and aren't known to be a real contact's.", "properties": {}}, "notes": ["on this polar face the barrier is rough, as the potential's slope in the semiconductor's middle is followed in a straight line to the face", "every interface is clean and at 0 K; the search lets the outer 3 to 4 Å of each crystal mix, which for a reactive metal can take up most or all of the contact, as that may be only 11 Å thick", "the search is short and can miss the lowest arrangement, and the barriers have no image lowering or band bending", "the k-mesh is shifted to leave out the zone's centre, so states at a band's very edge aren't sampled; a negative barrier means that the Fermi level lies in the band, and its size is rough", "VASP supplied the band edges' small steps from the k-mesh to the true extrema, and the spin–orbit shift", "in choosing the cells, any more or less N than a stoichiometric face has was priced at whichever end of the semiconductor's range of chemical potentials favours it least", "the search could add or remove outer atoms, so the element that meets the contact needn't be the one that usually ends this face"], "electron_barrier_eV": 1.61, "hole_barrier_eV": 1.54, "hse06_band_gap_eV": 3.15, "interface_energy_J_per_m2": 1.56, "interface_energy_with_no_reservoir_J_per_m2": 1.79, "values_are": "means over the cells", "cells_without_a_result": 0, "barrier_standard_error_eV": 0.46, "barrier_standard_error_is": "from these cells' scatter", "chemical_potentials_against_the_elements_eV": {"Ga": -0.65, "N": -0.65, "Pd": -0.44, "Sb": -0.44}, "cells": [{"contact_face": "(0001)", "contact_strains_percent": [2.6, 2.6], "area_angstrom2": 61.6, "formula": "Ga63N63Pd22Sb24", "electron_barrier_eV": 1.15, "hole_barrier_eV": 2.01, "interface_energy_J_per_m2": 1.45, "rough_electron_barrier_at_the_opposite_face_eV": 1.0, "k_mesh": [4, 4, 1], "largest_force_eV_per_angstrom": 0.087, "relaxation_settled": true, "thickest_mixed_layer_angstrom": 0.0, "contact_atoms": 46, "contact_atoms_over_3.6_angstrom_from_the_semiconductors": 32, "structure_from_the_learned_potential": {"lattice_angstrom": [[6.377, 5.523, 0.0], [-7.971, 2.761, 0.0], [0.472, 1.3, 39.816]], "species": ["Sb", "Sb", "Sb", "Sb", "Pd", "Pd", "Pd", "Pd", "Pd", "Sb", "Pd", "Sb", "Sb", "Sb", "Ga", "Ga", "Ga", "Ga", "Ga", "Ga", "Ga", "N", "N", "N", "N", "N", "N", "N", "Ga", "Ga", "Ga", "Ga", "Ga", "Ga", "Ga", "N", "N", "N", "N", "N", "N", "N", "Ga", "Ga", "Ga", "Ga", "Ga", "Ga", "Ga", "N", "N", "N", "N", "N", "N", "N", "Ga", "Ga", "Ga", "Ga", "Ga", "Ga", "Ga", "N", "N", "N", "N", "N", "N", "N", "Ga", "Ga", "Ga", "Ga", "Ga", "Ga", "Ga", "N", "N", "N", "N", "N", "N", "N", "Ga", "Ga", "Ga", "Ga", "Ga", "Ga", "Ga", "N", "N", "N", "N", "N", "N", "N", "Ga", "Ga", "Ga", "Ga", "Ga", "Ga", "Ga", "N", "N", "N", "N", "N", "N", "N", "Ga", "Ga", "Ga", "Ga", "Ga", "Ga", "Ga", "N", "N", "N", "N", "N", "N", "N", "Ga", "Ga", "Ga", "Ga", "Ga", "Ga", "Ga", "N", "N", "N", "N", "N", "N", "N", "Sb", "Sb", "Sb", "Sb", "Pd", "Pd", "Pd", "Pd", "Sb", "Sb", "Sb", "Sb", "Pd", "Pd", "Pd", "Pd", "Sb", "Sb", "Sb", "Sb", "Pd", "Pd", "Pd", "Pd", "Sb", "Sb", "Sb", "Sb", "Pd", "Pd", "Pd", "Pd"], "cartesian_positions_angstrom": [[-7.143, 3.428, -16.215], [-3.176, 1.981, -16.307], [-3.898, 6.16, -16.136], [0.0, 4.802, -16.131], [-2.395, 4.058, -14.845], [0.889, 7.275, -14.836], [4.845, 5.863, -14.793], [-0.059, 5.07, -13.354], [-3.581, 6.083, -13.336], [2.603, 5.363, -13.277], [1.625, 2.827, -13.242], [-0.988, 2.515, -13.239], [-1.319, 7.36, -13.174], [-4.583, 3.629, -13.217], [-0.014, 5.492, -10.798], [-3.198, 5.558, -10.789], [1.592, 2.765, -10.725], [3.162, 5.534, -10.666], [-4.756, 2.784, -10.667], [-1.583, 2.741, -10.656], [-1.565, 8.251, -10.637], [1.556, 6.465, -10.069], [3.175, 3.681, -10.057], [-1.59, 0.883, -10.056], [-3.154, 3.71, -10.061], [-6.37, 3.693, -10.053], [0.013, 3.674, -10.047], [-1.593, 6.403, -10.038], [1.577, 6.445, -8.094], [3.187, 3.673, -8.092], [0.009, 3.682, -8.089], [-1.594, 6.421, -8.087], [-3.178, 3.692, -8.089], [-6.376, 3.686, -8.078], [-1.595, 0.907, -8.074], [3.177, 5.52, -7.476], [-4.777, 2.764, -7.475], [-1.59, 2.755, -7.473], [-1.591, 8.272, -7.471], [1.595, 2.759, -7.458], [-3.193, 5.522, -7.456], [0.0, 5.516, -7.456], [-4.779, 2.762, -5.506], [-3.19, 5.522, -5.498], [-1.592, 2.759, -5.504], [0.001, 5.521, -5.498], [0.002, -0.004, -5.503], [1.595, 2.761, -5.498], [3.185, 5.522, -5.506], [-6.376, 3.678, -4.878], [3.187, 3.683, -4.874], [-3.186, 3.68, -4.876], [-1.595, 6.441, -4.874], [-1.595, 0.917, -4.88], [-0.0, 3.679, -4.874], [1.594, 6.444, -4.876], [-6.377, 3.682, -2.917], [3.188, 3.682, -2.917], [-3.188, 3.682, -2.917], [-1.594, 6.443, -2.917], [-1.594, 0.92, -2.917], [0.0, 3.682, -2.917], [1.594, 6.443, -2.917], [-4.783, 2.761, -2.277], [-3.188, 5.522, -2.277], [-1.594, 2.761, -2.277], [0.0, 5.522, -2.277], [0.0, 0.0, -2.277], [1.594, 2.761, -2.277], [3.188, 5.522, -2.277], [-4.783, 2.761, -0.32], [-3.188, 5.522, -0.32], [-1.594, 2.761, -0.32], [0.0, 5.522, -0.32], [0.0, 0.0, -0.32], [1.594, 2.761, -0.32], [3.188, 5.522, -0.32], [-6.377, 3.682, 0.32], [3.188, 3.682, 0.32], [-3.188, 3.682, 0.32], [-1.594, 6.443, 0.32], [-1.594, 0.92, 0.32], [0.0, 3.682, 0.32], [1.594, 6.443, 0.32], [-6.377, 3.682, 2.277], [3.188, 3.682, 2.277], [-3.188, 3.682, 2.277], [-1.594, 6.443, 2.277], [-1.594, 0.92, 2.277], [0.0, 3.682, 2.277], [1.594, 6.443, 2.277], [-4.783, 2.761, 2.917], [-3.188, 5.522, 2.917], [-1.594, 2.761, 2.917], [0.0, 5.522, 2.917], [0.0, 0.0, 2.917], [1.594, 2.761, 2.917], [3.188, 5.522, 2.917], [-4.78, 2.765, 4.864], [-3.187, 5.522, 4.866], [-1.596, 2.764, 4.865], [0.003, 5.526, 4.867], [0.003, 0.005, 4.865], [1.594, 2.763, 4.866], [3.19, 5.528, 4.865], [-6.372, 3.682, 5.514], [3.189, 3.686, 5.5], [-3.19, 3.681, 5.522], [-1.594, 6.447, 5.5], [-1.593, 0.923, 5.509], [-0.004, 3.682, 5.504], [1.597, 6.45, 5.515], [3.193, 3.686, 7.443], [-1.594, 0.925, 7.453], [-1.591, 6.449, 7.443], [-0.008, 3.681, 7.45], [-6.367, 3.687, 7.462], [1.596, 6.456, 7.464], [-3.19, 3.679, 7.475], [1.596, 2.77, 8.071], [0.003, 5.526, 8.071], [-3.183, 5.525, 8.082], [3.187, 5.528, 8.096], [0.004, 0.011, 8.09], [-1.6, 2.753, 8.12], [-4.784, 2.767, 8.164], [1.602, 2.832, 10.009], [-0.043, 5.507, 10.013], [3.18, 5.485, 10.039], [-3.174, 5.574, 10.03], [-1.58, 8.265, 10.034], [-1.566, 2.744, 10.077], [-4.784, 2.781, 10.131], [-0.003, 3.689, 10.651], [-1.574, 6.456, 10.649], [3.202, 3.671, 10.665], [1.581, 6.425, 10.692], [-6.4, 3.744, 10.692], [-1.605, 0.875, 10.702], [-3.161, 3.705, 10.71], [1.368, 1.474, 12.754], [1.37, 6.004, 12.773], [-2.854, 4.058, 12.796], [4.8, 5.955, 12.818], [-0.119, 3.776, 12.844], [3.433, 3.417, 12.845], [-1.425, 6.65, 12.848], [-4.86, 2.774, 14.084], [-1.062, 7.644, 15.395], [-4.326, 5.359, 15.454], [-0.244, 3.714, 15.487], [2.945, 6.645, 15.69], [2.05, 4.329, 16.766], [-1.905, 5.473, 16.719], [-0.94, 1.362, 16.646], [-5.153, 2.945, 16.797], [4.51, 4.651, 18.1], [0.469, 6.099, 18.118], [1.293, 1.999, 18.146], [-2.675, 3.233, 18.09], [2.106, 4.232, 19.579], [-1.904, 5.59, 19.515], [-1.1, 1.482, 19.48], [-5.049, 2.868, 19.522], [-4.296, 5.187, 20.929], [-0.256, 3.78, 20.924], [-1.106, 7.92, 20.862], [2.885, 6.501, 20.911], [2.12, 4.295, 22.482], [-1.864, 5.673, 22.245], [-1.064, 1.409, 22.248], [-5.174, 2.834, 22.242]]}, "structure_relaxed_in_r2scan": {"lattice_angstrom": [[6.377, 5.523, 0.0], [-7.971, 2.761, 0.0], [0.532, 1.368, 39.794]], "species": ["Sb", "Sb", "Sb", "Sb", "Pd", "Pd", "Pd", "Pd", "Pd", "Sb", "Pd", "Sb", "Sb", "Sb", "Ga", "Ga", "Ga", "Ga", "Ga", "Ga", "Ga", "N", "N", "N", "N", "N", "N", "N", "Ga", "Ga", "Ga", "Ga", "Ga", "Ga", "Ga", "N", "N", "N", "N", "N", "N", "N", "Ga", "Ga", "Ga", "Ga", "Ga", "Ga", "Ga", "N", "N", "N", "N", "N", "N", "N", "Ga", "Ga", "Ga", "Ga", "Ga", "Ga", "Ga", "N", "N", "N", "N", "N", "N", "N", "Ga", "Ga", "Ga", "Ga", "Ga", "Ga", "Ga", "N", "N", "N", "N", "N", "N", "N", "Ga", "Ga", "Ga", "Ga", "Ga", "Ga", "Ga", "N", "N", "N", "N", "N", "N", "N", "Ga", "Ga", "Ga", "Ga", "Ga", "Ga", "Ga", "N", "N", "N", "N", "N", "N", "N", "Ga", "Ga", "Ga", "Ga", "Ga", "Ga", "Ga", "N", "N", "N", "N", "N", "N", "N", "Ga", "Ga", "Ga", "Ga", "Ga", "Ga", "Ga", "N", "N", "N", "N", "N", "N", "N", "Sb", "Sb", "Sb", "Sb", "Pd", "Pd", "Pd", "Pd", "Sb", "Sb", "Sb", "Sb", "Pd", "Pd", "Pd", "Pd", "Sb", "Sb", "Sb", "Sb", "Pd", "Pd", "Pd", "Pd", "Sb", "Sb", "Sb", "Sb", "Pd", "Pd", "Pd", "Pd"], "cartesian_positions_angstrom": [[-7.169, 3.311, -16.237], [-3.178, 1.922, -16.349], [-3.937, 6.107, -16.16], [-0.021, 4.695, -16.111], [-2.409, 3.977, -14.833], [0.933, 7.186, -14.836], [4.824, 5.835, -14.802], [-0.13, 5.065, -13.329], [-3.554, 6.026, -13.348], [2.616, 5.361, -13.268], [1.641, 2.87, -13.218], [-0.944, 2.461, -13.256], [-1.338, 7.403, -13.192], [-4.635, 3.605, -13.245], [-0.01, 5.5, -10.785], [-3.194, 5.575, -10.802], [1.594, 2.77, -10.715], [3.165, 5.55, -10.684], [-4.757, 2.795, -10.697], [-1.579, 2.742, -10.682], [-1.556, 8.267, -10.652], [1.56, 6.476, -10.067], [3.178, 3.696, -10.057], [-1.585, 0.892, -10.053], [-3.151, 3.718, -10.08], [-6.365, 3.703, -10.043], [0.011, 3.679, -10.044], [-1.588, 6.421, -10.04], [1.578, 6.456, -8.104], [3.188, 3.686, -8.101], [0.007, 3.689, -8.093], [-1.593, 6.433, -8.095], [-3.175, 3.701, -8.112], [-6.372, 3.695, -8.084], [-1.593, 0.914, -8.086], [3.178, 5.53, -7.471], [-4.772, 2.774, -7.472], [-1.592, 2.762, -7.47], [-1.588, 8.282, -7.464], [1.597, 2.769, -7.454], [-3.191, 5.53, -7.458], [0.002, 5.525, -7.454], [-4.778, 2.766, -5.511], [-3.189, 5.525, -5.504], [-1.594, 2.763, -5.51], [0.001, 5.525, -5.502], [0.002, 0.0, -5.505], [1.596, 2.765, -5.502], [3.185, 5.526, -5.51], [-6.374, 3.683, -4.874], [3.189, 3.686, -4.872], [-3.186, 3.684, -4.873], [-1.594, 6.445, -4.871], [-1.594, 0.922, -4.876], [-0.001, 3.683, -4.872], [1.595, 6.448, -4.874], [-6.377, 3.682, -2.917], [3.188, 3.682, -2.917], [-3.188, 3.682, -2.917], [-1.594, 6.443, -2.917], [-1.594, 0.92, -2.917], [0.0, 3.682, -2.917], [1.594, 6.443, -2.917], [-4.783, 2.761, -2.277], [-3.188, 5.522, -2.277], [-1.594, 2.761, -2.277], [0.0, 5.522, -2.277], [0.0, 0.0, -2.277], [1.594, 2.761, -2.277], [3.188, 5.522, -2.277], [-4.783, 2.761, -0.32], [-3.188, 5.522, -0.32], [-1.594, 2.761, -0.32], [0.0, 5.522, -0.32], [0.0, 0.0, -0.32], [1.594, 2.761, -0.32], [3.188, 5.522, -0.32], [-6.377, 3.682, 0.32], [3.188, 3.682, 0.32], [-3.188, 3.682, 0.32], [-1.594, 6.443, 0.32], [-1.594, 0.92, 0.32], [0.0, 3.682, 0.32], [1.594, 6.443, 0.32], [-6.377, 3.682, 2.277], [3.188, 3.682, 2.277], [-3.188, 3.682, 2.277], [-1.594, 6.443, 2.277], [-1.594, 0.92, 2.277], [0.0, 3.682, 2.277], [1.594, 6.443, 2.277], [-4.783, 2.761, 2.917], [-3.188, 5.522, 2.917], [-1.594, 2.761, 2.917], [0.0, 5.522, 2.917], [0.0, 0.0, 2.917], [1.594, 2.761, 2.917], [3.188, 5.522, 2.917], [-4.782, 2.763, 4.867], [-3.189, 5.521, 4.869], [-1.6, 2.764, 4.868], [0.0, 5.525, 4.87], [0.001, 0.002, 4.868], [1.593, 2.761, 4.87], [3.186, 5.525, 4.868], [-6.373, 3.68, 5.511], [3.189, 3.685, 5.501], [-3.193, 3.681, 5.522], [-1.596, 6.446, 5.5], [-1.595, 0.922, 5.503], [-0.005, 3.682, 5.502], [1.594, 6.449, 5.514], [3.194, 3.682, 7.45], [-1.6, 0.923, 7.45], [-1.596, 6.446, 7.449], [-0.01, 3.682, 7.452], [-6.37, 3.685, 7.464], [1.59, 6.452, 7.468], [-3.198, 3.682, 7.481], [1.594, 2.769, 8.066], [-0.003, 5.525, 8.074], [-3.183, 5.525, 8.097], [3.184, 5.525, 8.091], [-0.001, 0.01, 8.081], [-1.604, 2.752, 8.105], [-4.789, 2.762, 8.163], [1.602, 2.835, 10.012], [-0.062, 5.508, 10.029], [3.173, 5.474, 10.039], [-3.173, 5.58, 10.066], [-1.593, 8.26, 10.025], [-1.574, 2.745, 10.061], [-4.791, 2.765, 10.138], [-0.014, 3.681, 10.634], [-1.574, 6.474, 10.68], [3.195, 3.669, 10.671], [1.572, 6.408, 10.704], [-6.402, 3.745, 10.68], [-1.612, 0.88, 10.689], [-3.168, 3.693, 10.71], [1.331, 1.388, 12.736], [1.39, 5.926, 12.779], [-2.889, 3.96, 12.802], [4.749, 6.094, 12.811], [-0.16, 3.714, 12.824], [3.465, 3.352, 12.87], [-1.352, 6.897, 12.882], [-4.924, 2.727, 14.066], [-1.067, 7.697, 15.455], [-4.317, 5.313, 15.481], [-0.261, 3.713, 15.467], [2.894, 6.632, 15.713], [2.011, 4.298, 16.722], [-1.897, 5.46, 16.696], [-0.999, 1.392, 16.622], [-5.146, 2.917, 16.823], [4.465, 4.644, 18.091], [0.458, 6.092, 18.117], [1.279, 2.006, 18.113], [-2.677, 3.246, 18.125], [2.097, 4.252, 19.549], [-1.919, 5.623, 19.482], [-1.09, 1.461, 19.448], [-5.037, 2.938, 19.538], [-4.259, 5.219, 20.915], [-0.214, 3.779, 20.951], [-1.043, 7.931, 20.849], [2.938, 6.484, 20.906], [2.152, 4.258, 22.493], [-1.802, 5.707, 22.228], [-1.001, 1.395, 22.217], [-5.094, 2.772, 22.236]]}}, {"contact_face": "(10-10)", "contact_strains_percent": [3.5, -2.1], "area_angstrom2": 70.4, "formula": "Ga72N72Pd32Sb25", "electron_barrier_eV": 2.07, "hole_barrier_eV": 1.08, "interface_energy_J_per_m2": 1.67, "rough_electron_barrier_at_the_opposite_face_eV": 0.86, "k_mesh": [6, 2, 1], "largest_force_eV_per_angstrom": 0.074, "relaxation_settled": true, "thickest_mixed_layer_angstrom": 0.0, "contact_atoms": 57, "contact_atoms_over_3.6_angstrom_from_the_semiconductors": 38, "structure_from_the_learned_potential": {"lattice_angstrom": [[4.783, 2.761, 0.0], [-6.377, 11.045, 0.0], [0.423, -6.09, 39.655]], "species": ["Sb", "Sb", "Sb", "Sb", "Sb", "Sb", "Pd", "Pd", "Pd", "Pd", "Pd", "Pd", "Pd", "Ga", "Ga", "Ga", "Ga", "Ga", "Ga", "Ga", "Ga", "N", "N", "N", "N", "N", "N", "N", "N", "Ga", "Ga", "Ga", "Ga", "Ga", "Ga", "Ga", "Ga", "N", "N", "N", "N", "N", "N", "N", "N", "Ga", "Ga", "Ga", "Ga", "Ga", "Ga", "Ga", "Ga", "N", "N", "N", "N", "N", "N", "N", "N", "Ga", "Ga", "Ga", "Ga", "Ga", "Ga", "Ga", "Ga", "N", "N", "N", "N", "N", "N", "N", "N", "Ga", "Ga", "Ga", "Ga", "Ga", "Ga", "Ga", "Ga", "N", "N", "N", "N", "N", "N", "N", "N", "Ga", "Ga", "Ga", "Ga", "Ga", "Ga", "Ga", "Ga", "N", "N", "N", "N", "N", "N", "N", "N", "Ga", "Ga", "Ga", "Ga", "Ga", "Ga", "Ga", "Ga", "N", "N", "N", "N", "N", "N", "N", "N", "Ga", "Ga", "Ga", "Ga", "Ga", "Ga", "Ga", "Ga", "N", "N", "N", "N", "N", "N", "N", "N", "Ga", "Ga", "Ga", "Ga", "Ga", "Ga", "Ga", "Ga", "N", "N", "N", "N", "N", "N", "N", "N", "Sb", "Sb", "Pd", "Pd", "Pd", "Pd", "Pd", "Pd", "Pd", "Sb", "Sb", "Sb", "Sb", "Sb", "Pd", "Pd", "Pd", "Pd", "Pd", "Pd", "Sb", "Sb", "Sb", "Sb", "Sb", "Sb", "Pd", "Pd", "Pd", "Pd", "Pd", "Pd", "Sb", "Sb", "Sb", "Sb", "Sb", "Sb", "Pd", "Pd", "Pd", "Pd", "Pd", "Pd"], "cartesian_positions_angstrom": [[-1.569, 2.768, -15.163], [-5.85, 10.147, -15.159], [-3.693, 6.399, -15.158], [-2.383, 9.654, -13.662], [-0.064, 5.725, -13.486], [1.748, 2.585, -13.477], [-4.78, 8.272, -13.326], [-2.269, 4.073, -12.983], [-0.782, 1.504, -12.986], [-0.018, 8.312, -12.865], [-4.71, 11.0, -12.892], [-2.362, 12.376, -12.869], [-2.384, 6.971, -12.897], [3.191, 5.519, -10.818], [-4.771, 8.286, -10.805], [4.78, 2.762, -10.765], [1.598, 8.273, -10.764], [-1.572, 8.257, -10.687], [-3.196, 11.071, -10.687], [-0.004, 5.523, -10.613], [1.597, 2.75, -10.613], [-0.008, 3.672, -10.08], [-3.172, 9.209, -10.1], [1.604, 6.429, -10.059], [3.186, 3.691, -10.059], [-1.579, 11.964, -10.061], [0.01, 9.211, -10.061], [-1.603, 6.422, -10.02], [1.576, 0.916, -10.019], [-3.187, 9.201, -8.115], [0.003, 9.206, -8.096], [-1.588, 11.962, -8.096], [1.603, 6.44, -8.087], [3.194, 3.685, -8.087], [-0.007, 3.674, -8.082], [-1.604, 6.438, -8.058], [-4.788, 11.954, -8.058], [1.593, 2.762, -7.469], [0.003, 5.515, -7.469], [-3.184, 11.037, -7.471], [-1.596, 8.286, -7.472], [-4.776, 8.284, -7.473], [3.19, 5.519, -7.461], [4.775, 2.754, -7.458], [1.587, 8.275, -7.459], [-4.779, 8.284, -5.509], [-3.184, 11.04, -5.506], [-3.192, 5.521, -5.498], [-1.595, 8.287, -5.506], [-1.594, 2.76, -5.498], [0.002, 5.521, -5.501], [-0.001, -0.004, -5.498], [1.595, 2.761, -5.501], [-1.593, 11.961, -4.876], [-4.781, 11.963, -4.879], [-0.002, 9.205, -4.876], [-3.189, 9.202, -4.875], [1.594, 6.441, -4.874], [-1.594, 6.443, -4.879], [3.188, 3.681, -4.874], [-0.0, 3.68, -4.876], [-1.594, 11.965, -2.917], [-4.783, 11.965, -2.917], [0.0, 9.204, -2.917], [-3.188, 9.204, -2.917], [1.594, 6.443, -2.917], [-1.594, 6.443, -2.917], [3.188, 3.682, -2.917], [0.0, 3.682, -2.917], [-4.783, 8.284, -2.277], [-3.188, 11.045, -2.277], [-3.188, 5.522, -2.277], [-1.594, 8.284, -2.277], [-1.594, 2.761, -2.277], [0.0, 5.522, -2.277], [0.0, 0.0, -2.277], [1.594, 2.761, -2.277], [-4.783, 8.284, -0.32], [-3.188, 11.045, -0.32], [-3.188, 5.522, -0.32], [-1.594, 8.284, -0.32], [-1.594, 2.761, -0.32], [0.0, 5.522, -0.32], [0.0, 0.0, -0.32], [1.594, 2.761, -0.32], [-1.594, 11.965, 0.32], [-4.783, 11.965, 0.32], [0.0, 9.204, 0.32], [-3.188, 9.204, 0.32], [1.594, 6.443, 0.32], [-1.594, 6.443, 0.32], [3.188, 3.682, 0.32], [0.0, 3.682, 0.32], [-1.594, 11.965, 2.277], [-4.783, 11.965, 2.277], [0.0, 9.204, 2.277], [-3.188, 9.204, 2.277], [1.594, 6.443, 2.277], [-1.594, 6.443, 2.277], [3.188, 3.682, 2.277], [0.0, 3.682, 2.277], [-4.783, 8.284, 2.917], [-3.188, 11.045, 2.917], [-3.188, 5.522, 2.917], [-1.594, 8.284, 2.917], [-1.594, 2.761, 2.917], [0.0, 5.522, 2.917], [0.0, 0.0, 2.917], [1.594, 2.761, 2.917], [-4.784, 8.288, 4.871], [-3.191, 11.051, 4.871], [-3.184, 5.522, 4.876], [-1.59, 8.283, 4.865], [-1.593, 2.761, 4.877], [0.002, 5.523, 4.87], [-0.002, 0.007, 4.867], [1.594, 2.767, 4.881], [-1.597, 11.975, 5.499], [-4.788, 11.966, 5.508], [-0.001, 9.205, 5.498], [-3.183, 9.206, 5.491], [1.593, 6.44, 5.506], [-1.588, 6.446, 5.506], [3.192, 3.682, 5.517], [-0.004, 3.686, 5.512], [-3.177, 9.207, 7.44], [-0.003, 9.202, 7.452], [-1.603, 11.994, 7.454], [1.577, 0.92, 7.468], [-1.569, 6.447, 7.467], [1.59, 6.422, 7.468], [-0.014, 3.692, 7.478], [3.198, 3.686, 7.486], [-0.005, 11.055, 8.034], [-3.178, 5.521, 8.043], [-3.192, 11.05, 8.058], [1.59, 2.763, 8.071], [3.183, 5.523, 8.107], [-1.595, 8.29, 8.106], [0.002, 5.52, 8.138], [0.002, 0.005, 8.159], [-4.795, 8.349, 9.967], [-3.115, 5.49, 9.972], [-3.163, 11.03, 10.004], [1.576, 2.804, 10.016], [-1.629, 8.277, 10.088], [3.177, 5.528, 10.098], [0.012, 5.512, 10.162], [4.759, 2.757, 10.179], [0.042, 9.225, 10.544], [-3.222, 9.22, 10.648], [-1.602, 11.934, 10.674], [3.155, 3.685, 10.688], [-1.591, 6.456, 10.691], [1.597, 6.472, 10.687], [-0.005, 3.648, 10.698], [-4.733, 11.996, 10.675], [0.491, 9.41, 12.539], [2.095, 1.232, 12.725], [-3.915, 9.318, 12.788], [-0.215, 2.888, 12.779], [-1.763, 11.18, 12.79], [1.615, 6.917, 12.812], [2.471, 3.894, 12.801], [-1.609, 6.426, 12.912], [-6.287, 10.989, 13.721], [0.411, 5.014, 14.098], [-1.795, 8.767, 14.166], [-1.01, 1.825, 15.137], [-5.178, 9.082, 15.182], [-2.831, 5.376, 15.243], [-0.712, 4.284, 16.532], [-2.858, 7.956, 16.542], [-5.031, 11.591, 16.449], [1.659, 5.658, 16.552], [-0.41, 9.287, 16.398], [-2.64, 13.032, 16.42], [1.512, 3.047, 17.554], [-0.582, 6.824, 17.633], [-2.755, 10.514, 17.529], [-1.925, 3.58, 18.894], [-4.103, 7.233, 18.848], [-6.206, 10.93, 18.786], [-1.819, 6.122, 19.996], [-3.954, 9.79, 19.936], [0.329, 2.385, 19.982], [0.581, 7.488, 20.035], [-1.573, 11.176, 19.953], [2.708, 3.782, 19.953], [0.451, 4.938, 21.107], [-1.696, 8.646, 21.144], [-3.806, 12.309, 21.131], [-3.01, 5.432, 22.403], [-5.148, 9.088, 22.345], [-0.887, 1.706, 22.368], [-2.92, 7.974, 23.534], [-5.002, 11.574, 23.519], [-0.761, 4.245, 23.49], [-0.48, 9.362, 23.552], [-2.584, 13.002, 23.545], [1.642, 5.642, 23.497]]}, "structure_relaxed_in_r2scan": {"lattice_angstrom": [[4.783, 2.761, 0.0], [-6.377, 11.045, 0.0], [0.447, -6.089, 39.558]], "species": ["Sb", "Sb", "Sb", "Sb", "Sb", "Sb", "Pd", "Pd", "Pd", "Pd", "Pd", "Pd", "Pd", "Ga", "Ga", "Ga", "Ga", "Ga", "Ga", "Ga", "Ga", "N", "N", "N", "N", "N", "N", "N", "N", "Ga", "Ga", "Ga", "Ga", "Ga", "Ga", "Ga", "Ga", "N", "N", "N", "N", "N", "N", "N", "N", "Ga", "Ga", "Ga", "Ga", "Ga", "Ga", "Ga", "Ga", "N", "N", "N", "N", "N", "N", "N", "N", "Ga", "Ga", "Ga", "Ga", "Ga", "Ga", "Ga", "Ga", "N", "N", "N", "N", "N", "N", "N", "N", "Ga", "Ga", "Ga", "Ga", "Ga", "Ga", "Ga", "Ga", "N", "N", "N", "N", "N", "N", "N", "N", "Ga", "Ga", "Ga", "Ga", "Ga", "Ga", "Ga", "Ga", "N", "N", "N", "N", "N", "N", "N", "N", "Ga", "Ga", "Ga", "Ga", "Ga", "Ga", "Ga", "Ga", "N", "N", "N", "N", "N", "N", "N", "N", "Ga", "Ga", "Ga", "Ga", "Ga", "Ga", "Ga", "Ga", "N", "N", "N", "N", "N", "N", "N", "N", "Ga", "Ga", "Ga", "Ga", "Ga", "Ga", "Ga", "Ga", "N", "N", "N", "N", "N", "N", "N", "N", "Sb", "Sb", "Pd", "Pd", "Pd", "Pd", "Pd", "Pd", "Pd", "Sb", "Sb", "Sb", "Sb", "Sb", "Pd", "Pd", "Pd", "Pd", "Pd", "Pd", "Sb", "Sb", "Sb", "Sb", "Sb", "Sb", "Pd", "Pd", "Pd", "Pd", "Pd", "Pd", "Sb", "Sb", "Sb", "Sb", "Sb", "Sb", "Pd", "Pd", "Pd", "Pd", "Pd", "Pd"], "cartesian_positions_angstrom": [[-1.539, 2.793, -15.159], [-5.858, 10.115, -15.203], [-3.724, 6.408, -15.195], [-2.376, 9.663, -13.668], [-0.067, 5.775, -13.437], [1.781, 2.573, -13.435], [-4.788, 8.277, -13.405], [-2.238, 4.091, -12.95], [-0.766, 1.538, -12.95], [0.008, 8.346, -12.861], [-4.694, 10.991, -12.922], [-2.338, 12.388, -12.875], [-2.382, 7.007, -12.93], [3.191, 5.519, -10.799], [-4.773, 8.287, -10.844], [4.774, 2.785, -10.782], [1.613, 8.261, -10.777], [-1.572, 8.248, -10.703], [-3.207, 11.083, -10.706], [-0.0, 5.515, -10.626], [1.59, 2.764, -10.617], [-0.011, 3.674, -10.059], [-3.175, 9.212, -10.125], [1.603, 6.427, -10.045], [3.183, 3.693, -10.041], [-1.576, 11.97, -10.084], [0.014, 9.215, -10.084], [-1.598, 6.42, -10.02], [1.573, 0.927, -10.019], [-3.189, 9.204, -8.137], [0.003, 9.206, -8.115], [-1.59, 11.965, -8.116], [1.603, 6.442, -8.087], [3.195, 3.687, -8.085], [-0.006, 3.677, -8.08], [-1.604, 6.44, -8.068], [-4.789, 11.956, -8.067], [1.593, 2.762, -7.462], [0.001, 5.52, -7.463], [-3.183, 11.037, -7.479], [-1.598, 8.291, -7.479], [-4.777, 8.286, -7.486], [3.19, 5.523, -7.451], [4.777, 2.752, -7.457], [1.584, 8.281, -7.459], [-4.78, 8.284, -5.518], [-3.184, 11.039, -5.513], [-3.194, 5.523, -5.501], [-1.597, 8.289, -5.513], [-1.594, 2.761, -5.495], [-0.0, 5.523, -5.5], [-0.001, -0.007, -5.5], [1.595, 2.76, -5.5], [-1.592, 11.96, -4.879], [-4.78, 11.962, -4.88], [-0.003, 9.207, -4.879], [-3.19, 9.203, -4.879], [1.594, 6.444, -4.874], [-1.596, 6.446, -4.881], [3.19, 3.68, -4.874], [0.002, 3.682, -4.874], [-1.594, 11.965, -2.917], [-4.783, 11.965, -2.917], [0.0, 9.204, -2.917], [-3.188, 9.204, -2.917], [1.594, 6.443, -2.917], [-1.594, 6.443, -2.917], [3.188, 3.682, -2.917], [0.0, 3.682, -2.917], [-4.783, 8.284, -2.277], [-3.188, 11.045, -2.277], [-3.188, 5.522, -2.277], [-1.594, 8.284, -2.277], [-1.594, 2.761, -2.277], [0.0, 5.522, -2.277], [0.0, 0.0, -2.277], [1.594, 2.761, -2.277], [-4.783, 8.284, -0.32], [-3.188, 11.045, -0.32], [-3.188, 5.522, -0.32], [-1.594, 8.284, -0.32], [-1.594, 2.761, -0.32], [0.0, 5.522, -0.32], [0.0, 0.0, -0.32], [1.594, 2.761, -0.32], [-1.594, 11.965, 0.32], [-4.783, 11.965, 0.32], [0.0, 9.204, 0.32], [-3.188, 9.204, 0.32], [1.594, 6.443, 0.32], [-1.594, 6.443, 0.32], [3.188, 3.682, 0.32], [0.0, 3.682, 0.32], [-1.594, 11.965, 2.277], [-4.783, 11.965, 2.277], [0.0, 9.204, 2.277], [-3.188, 9.204, 2.277], [1.594, 6.443, 2.277], [-1.594, 6.443, 2.277], [3.188, 3.682, 2.277], [0.0, 3.682, 2.277], [-4.783, 8.284, 2.917], [-3.188, 11.045, 2.917], [-3.188, 5.522, 2.917], [-1.594, 8.284, 2.917], [-1.594, 2.761, 2.917], [0.0, 5.522, 2.917], [0.0, 0.0, 2.917], [1.594, 2.761, 2.917], [-4.787, 8.282, 4.875], [-3.194, 11.046, 4.875], [-3.186, 5.515, 4.882], [-1.593, 8.277, 4.869], [-1.596, 2.756, 4.882], [-0.0, 5.517, 4.875], [-0.006, 0.003, 4.87], [1.59, 2.762, 4.885], [-1.599, 11.972, 5.501], [-4.791, 11.962, 5.511], [-0.002, 9.199, 5.5], [-3.185, 9.201, 5.492], [1.591, 6.434, 5.512], [-1.589, 6.44, 5.511], [3.19, 3.676, 5.522], [-0.006, 3.681, 5.515], [-3.181, 9.196, 7.442], [-0.006, 9.192, 7.454], [-1.606, 11.984, 7.456], [1.573, 0.913, 7.472], [-1.574, 6.437, 7.473], [1.586, 6.414, 7.478], [-0.018, 3.685, 7.482], [3.193, 3.679, 7.491], [-0.01, 11.044, 8.04], [-3.182, 5.514, 8.054], [-3.196, 11.04, 8.06], [1.583, 2.755, 8.08], [3.182, 5.514, 8.116], [-1.598, 8.281, 8.112], [-0.004, 5.51, 8.154], [-0.002, -0.005, 8.167], [-4.798, 8.336, 9.973], [-3.12, 5.48, 9.985], [-3.17, 11.009, 10.004], [1.562, 2.794, 10.023], [-1.64, 8.259, 10.092], [3.174, 5.513, 10.11], [-0.002, 5.501, 10.18], [4.75, 2.743, 10.181], [0.034, 9.21, 10.562], [-3.228, 9.205, 10.652], [-1.611, 11.915, 10.677], [3.143, 3.668, 10.697], [-1.599, 6.445, 10.718], [1.597, 6.459, 10.685], [-0.014, 3.633, 10.728], [-4.737, 11.984, 10.684], [0.43, 9.406, 12.552], [2.112, 1.222, 12.713], [-3.872, 9.306, 12.801], [-0.204, 2.909, 12.834], [-1.745, 11.31, 12.792], [1.7, 6.871, 12.8], [2.545, 3.876, 12.794], [-1.722, 6.46, 12.937], [-6.219, 11.057, 13.812], [0.42, 5.067, 14.054], [-1.79, 8.802, 14.235], [-1.121, 1.799, 15.16], [-5.178, 9.069, 15.186], [-2.83, 5.42, 15.211], [-0.705, 4.196, 16.415], [-2.944, 8.211, 16.647], [-4.91, 11.534, 16.513], [1.562, 5.748, 16.536], [-0.305, 9.239, 16.402], [-2.611, 13.145, 16.431], [1.5, 3.05, 17.493], [-0.735, 6.783, 17.555], [-2.588, 10.664, 17.542], [-1.938, 3.586, 18.847], [-4.141, 7.201, 18.853], [-6.164, 10.96, 18.806], [-1.843, 6.12, 19.952], [-3.888, 9.761, 19.821], [0.327, 2.408, 19.932], [0.561, 7.459, 19.942], [-1.542, 11.208, 19.997], [2.708, 3.778, 19.878], [0.461, 4.944, 21.008], [-1.712, 8.629, 21.084], [-3.804, 12.304, 21.059], [-3.011, 5.453, 22.344], [-5.113, 9.098, 22.328], [-0.873, 1.678, 22.3], [-2.931, 7.989, 23.523], [-4.962, 11.562, 23.447], [-0.75, 4.239, 23.363], [-0.475, 9.338, 23.437], [-2.564, 13.021, 23.488], [1.662, 5.63, 23.386]]}}], "notes_on_the_results": {"notes": ["the search could add or remove atoms at the chemical potentials given, as if from a reservoir, and the interface energy includes what that gained; had the two crystals been their only source, with pure elements left over, the same cells would give 1.79 J/m², or less if those elements reacted in turn"]}, "run_times": ["structure search with the learned potential PET-MAD, 2 runs (172 to 201 atoms): 667 to 887 s each on 16 vCPUs (AMD EPYC, Intel Xeon).", "r²SCAN relaxation in our DFT code, 2 runs (172 to 201 atoms): 221 to 297 s each on 16 vCPUs (AMD EPYC).", "r²SCAN single point in our DFT code (172 atoms): 1,394 s on 16 vCPUs (AMD EPYC).", "r²SCAN single point in our DFT code (201 atoms): 524 s on 16 vCPUs (Intel Xeon)."]}